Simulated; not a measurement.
{"formula": "Na2Mn2Se3", "space_group": "C2/c", "property": "effective masses", "method": {"name": "r²SCAN without spin–orbit coupling or phonons, as the bare bands' conductivity masses, averaged over each edge's carriers at 300 K", "program": "The DFT code and BoltzTraP2 26.3.1", "known_error": "We have no test on magnets, whose masses depend strongly on the functional."}, "notes": ["A carrier's mass is the harmonic mean over directions.", "The distance to the next band is the least at one k-point, among the states within 0.1 eV of the edge.", "The moments are held in their order, which a real crystal may have lost at 300 K. Another order, even of nearly the same energy, can halve or double a heavy mass.", "The remaining notes are on the crystal's structure and ground state.", "A non-collinear magnetic order, of which none was calculated, may be lower.", "r²SCAN can choose the wrong magnetic order, or give one to a crystal that really has none."], "caution": "The crystal's structure or ground state is in some doubt; see the notes after the results.", "values": {"electron_mass_mₑ": 1.7, "electron_masses_by_direction_mₑ": {"along b": 1.2, "at 19° from the normal to the ab plane": 1.7, "at 19° from a": 2.9}, "electron_density_of_states_mass_mₑ": 1.2, "effective_density_of_conduction_states_at_300_K_per_cm3": 3.1e+19, "distance_to_the_next_conduction_band_of_its_spin_eV": 0.01, "hole_mass_mₑ": 2.9, "hole_masses_by_direction_mₑ": {"at 7° from the normal to the ab plane": 1.6, "at 7° from a": 3.7, "along b": 9.3}, "hole_density_of_states_mass_mₑ": 3.7, "effective_density_of_valence_states_at_300_K_per_cm3": 1.8e+20, "distance_to_the_next_valence_band_of_its_spin_eV": 0.0}, "structure": {"cell": {"a": 15.432, "b": 13.788, "c": 7.181, "beta": 117.39}, "sites": [["Na", "4e", 0, 0.068, 0.25], ["Na", "4e", 0, 0.7819, 0.25], ["Na", "8f", 0.1062, 0.416, 0.6443], ["Mn", "8f", 0.1883, 0.2392, 0.2658], ["Mn", "8f", 0.2124, 0.0782, 0.7935], ["Se", "8f", 0.1099, 0.3842, 0.0486], ["Se", "8f", 0.1322, 0.2193, 0.5466], ["Se", "8f", 0.1499, 0.0757, 0.0703]], "relaxed_in": "r²SCAN", "starting_structure": "a calculated one from the Materials Project"}, "ground_state": {"method": "r²SCAN", "program": "dft", "energy_above_hull_meV_per_atom": 0, "magnetic_order": "antiferromagnetic"}, "notes_on_the_results": {"notes": ["The magnetic cell is twice as large as the crystal's primitive cell. That folds the bands, so the next band can be the same one, brought from another wavevector.", "The remaining notes are on the crystal's structure and ground state.", "Without a U, the gap in r²SCAN of a compound with moments on an open d shell can be several times too narrow."]}, "run_times": {"this_property": ["r²SCAN single point with band energies, 9 runs (56 atoms, 48 k-points, spin-polarised): from 88 s (bands at 1 k-point) to 8.8 min (bands at 160 k-points) on 16 vCPUs (AMD EPYC), summing to 55 min.", "BoltzTraP2, band interpolation and Boltzmann transport (56 atoms, 54 bands, 349 irreducible k-points): 8 s on 4 vCPUs (AMD EPYC).", "Together these used 15 vCPU-hours."]}}